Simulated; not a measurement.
{"formula": "Co4Al3Ge", "space_group": "Pmmm", "property": "Bader charges", "method": {"name": "r²SCAN, with Bader's analysis of the density", "program": "our DFT code", "known_error": "In our tests on over 100 crystals, our DFT code's and VASP's mean charges of an element differed by 0.01 e in the median, and by about 0.3 e at most, in perchlorates, where our DFT code's match a calculation with all the electrons."}, "notes": ["Sites are numbered by element in the order of the structure's list, and are given only where an element's atoms differ by 0.05 e or more.", "A Bader charge is not an oxidation state: in a salt it's usually smaller, and in an alloy it also counts how the atoms share the space.", "Our own script averages the atoms' charges, and gives any maximum of the density on a bond between two like atoms of a non-metal or metalloid to those atoms.", "Electrons between the atoms, as in an electride, count as an atom's unless the density has a maximum there.", "The remaining notes are on the crystal's structure and ground state.", "r²SCAN puts the magnetic metals Cr, Fe and Co too low in energy beside many of their compounds, so one that has been made can seem unstable, most of all where that element is among its competing phases.", "r²SCAN can give a metal moments that are too large, or that the real one lacks, and can choose the wrong order."], "caution": "The crystal's structure or ground state is in some doubt; see the notes after the results.", "structure": {"cell": {"a": 2.887, "b": 3.994, "c": 7.982}, "sites": [["Co", "1a", 0, 0, 0], ["Co", "1c", 0, 0, 0.5], ["Co", "2r", 0, 0.5, 0.2565], ["Al", "1f", 0.5, 0.5, 0], ["Al", "2s", 0.5, 0, 0.2448], ["Ge", "1h", 0.5, 0.5, 0.5]], "relaxed_in": "r²SCAN", "starting_structure": "a calculated one from the Alexandria database"}, "values": {"mean_charges_e": {"Co": -1.49, "Al": 2.01, "Ge": -0.09}, "charges_of_unlike_sites_e": {"Co1": -2.16, "Co2": -0.9, "Co3": -1.44}, "mean_basin_volumes_Å3": {"Co": 15.9, "Al": 5.1, "Ge": 13.2}}, "ground_state": {"method": "r²SCAN", "program": "our DFT code", "energy_above_hull_meV_per_atom": 27, "magnetic_order": "antiferromagnetic"}, "notes_on_the_results": {"notes": ["The remaining notes are on the crystal's structure and ground state.", "In its magnetic order, a distortion strains the crystal by up to 1.4%, which is averaged out in the structure that is given."]}, "run_times": {"this_property": ["Our DFT code, r²SCAN single point with Bader charges (16 atoms, 432 k-points, spin-polarised): 63 s on 16 vCPUs (Intel Xeon)."]}}